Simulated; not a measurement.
{"formula": "In6S7", "space_group": "P2_1/m", "property": "point defect", "of": {"defect": "In vacancy", "site": ["In", "2e", 0.4719, 0.25, 0.7768]}, "method": {"name": "HSE06 supercell at one k-point, with the atoms held where r²SCAN left them after a search in PBEsol, and corrected for its size", "program": "VASP 6.6.1, with our DFT code for the band gap and the permittivities, our DFT code for the step to the valence-band top, and pydefect 0.10.1 for the correction", "known_error": "This sort of defect wasn't checked systematically, but donors' levels deeper than 0.1 eV were 0.3 eV from measured ones on average, and anion vacancies' 0.5 eV. Any check of this hybrid's levels against measurement, here or in the notes, used r²SCAN's step from the supercell's highest filled level to the valence-band top. None was repeated with the hybrid's own step, which is used here. That step is calculated in our DFT code, and is taken to be the same in VASP. At its one k-point the perfect supercell has relaxed to a structure that differs by 0.05 Å (root mean square) from the crystal's own cell. The band edges are that cell's, and the supercell's may differ, so the levels' places in the gap are less sure."}, "notes": ["Only the nearest neighbours are listed, so longer bonds may be left out."], "caution": "The crystal's structure or ground state is in some doubt; see the notes after the results.", "values": {"host_band_gap_eV": 0.81, "stable_charges": [3, 1, -1], "transition_levels": [{"charges": "+3/+1", "above_valence_band_eV": 0.12, "below_conduction_band_eV": 0.69}, {"charges": "+1/-1", "above_valence_band_eV": 0.13, "below_conduction_band_eV": 0.67}]}, "structure": {"cell": {"a": 9.168, "b": 3.906, "c": 17.39, "beta": 101.98}, "sites": [["In", "2e", 0.0239, 0.25, 0.1035], ["In", "2e", 0.0711, 0.25, 0.6238], ["In", "2e", 0.327, 0.25, 0.9689], ["In", "2e", 0.4719, 0.25, 0.7768], ["In", "2e", 0.6442, 0.25, 0.4531], ["In", "2e", 0.8172, 0.25, 0.6875], ["S", "2e", 0.1163, 0.25, 0.8485], ["S", "2e", 0.1671, 0.25, 0.4971], ["S", "2e", 0.2381, 0.25, 0.2286], ["S", "2e", 0.537, 0.25, 0.0894], ["S", "2e", 0.5583, 0.25, 0.5898], ["S", "2e", 0.7511, 0.25, 0.324], ["S", "2e", 0.8313, 0.25, 0.9675]], "relaxed_in": "r²SCAN", "starting_structure": "a measured one from the Crystallography Open Database"}, "ground_state": {"method": "r²SCAN", "program": "our DFT code", "energy_above_hull_meV_per_atom": 23, "magnetic_order": "none"}, "notes_on_the_results": {"notes": ["Charges from +3 to −1 were calculated, in a supercell of 78 atoms whose images lie 10.0 Å apart. There, at one mean-value k-point, away from Γ, VASP relaxed 18 defect structures with PBEsol, and then, with r²SCAN, the best at each charge that the defect held. A relaxation stops, often at its first step in the second functional, once it is predicted to gain under 4 meV more in the first or 8 meV in the second, and that gain is counted. One that runs out of steps may have up to 50 meV left. The size correction (after Kumagai and Oba) uses a static permittivity of 20 to 69 by axis, from our DFT code's perturbation theory with r²SCAN. That functional gives this crystal a direct gap of only 0.46 eV, so the permittivity is a rough one, from a coarse k-mesh that avoids the points of high symmetry. Of the two sites on which it settled, it is on the one that is lowest at a charge of +1, by 0.87 eV in PBEsol. Its other charges were started only there, and on another site its levels may differ. Of the six sites that In has, only three were calculated.", "VASP then ran HSE06 on six of the defect's structures and on the perfect cell, with the atoms held. Those are the states that were stable in r²SCAN or might become so, and the hybrid hasn't tested any other charge. The valence-band top is the perfect cell's highest level, moved by HSE06's own step from its k-point to the true top, and the gap of 0.8 eV is HSE06's by our DFT code. The step from the perfect cell's highest filled level to the valence-band top is 0.37 eV, by two HSE06 runs in our DFT code on r²SCAN's structures: the perfect supercell at its one k-point, and the crystal's own cell on a k-mesh. Having only one k-point shifts that level, usually downwards through the exact exchange, and counting the step from it cancels that error.", "As the Fermi level rises through the gap, the defect's charge goes from +3 to +1, then −1. (+3/+1) lies 0.12 eV above the valence-band top and 0.69 eV below the conduction-band bottom. It takes more than one electron at once (negative U), and there the charge +2 lies 0.25 eV higher. (+1/−1) lies 0.13 eV above the valence-band top and 0.67 eV below the conduction-band bottom. It takes more than one electron at once (negative U), and there the charge 0 lies 0.13 eV higher by a hydrogen-like estimate.", "Counting from the valence-band top, the study from r²SCAN's energies, in the same gap, has (+3/+1) at 0.13 eV; (+1/−1) at 0.18 eV.", "At a charge of +1, one In atom nearby moves 1.2 Å, and then has 5 S at 2.57 to 2.71 Å. At a charge of −1, its 7 nearest S (at first 3.05 to 3.50 Å away) move about 0.05 Å inwards. At a charge of +3, one In atom nearby moves 1.2 Å, and then has 5 S at 2.55 to 2.76 Å, while one other In atom moves 1.1 Å.", "It didn't settle on every site, so a lower one may have been missed. That near the valence-band top, and at so high a charge, (+3/+1) may not lie in the gap at all, given the error of the correction for the cell's size.", "The remaining notes are on the crystal's structure and ground state.", "In r²SCAN, a gap as narrow as this crystal's is often half the real one, or less."]}, "run_times": {"this_property": ["Our DFT code, r²SCAN single point (26 atoms, 16 k-points): 12 s on 4 vCPUs (AMD EPYC).", "Our DFT code, r²SCAN single point (26 atoms, 72 k-points): 11 s on 16 vCPUs (AMD EPYC).", "Our DFT code, HSE06 single point with band energies (26 atoms, 30 k-points, bands at 2 k-points): 4.8 min on 32 vCPUs (AMD EPYC).", "Our DFT code, r²SCAN single point with band energies (26 atoms, 42 k-points, bands at 4 k-points): 11 s on 16 vCPUs (AMD EPYC).", "Our DFT code, r²SCAN DFPT permittivity and Born charges with their ground state (26 atoms, 18 k-points): 5.8 min on 16 vCPUs (AMD EPYC).", "Our DFT code, r²SCAN DFPT Γ-point phonons with their ground state (26 atoms, 18 k-points): 45 min on 16 vCPUs (AMD EPYC).", "pydefect, finite-size charge corrections, 27 runs: 2 to 4 s each on 4 vCPUs, summing to 72 s.", "Our DFT code, HSE06 single point of the perfect supercell for the step to the valence-band top (78 atoms, 1 k-point): 17 s on 16 vCPUs (Intel Xeon).", "Our DFT code, HSE06 single point with band edges for the step to the valence-band top (26 atoms, 42 k-points): 21 s on 16 vCPUs (Intel Xeon).", "Its runs, timed or not, include those on the perfect crystal, and the semilocal search for the defect's structures."]}}